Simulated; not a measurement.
{"formula": "Zr6CrBi2", "space_group": "P-62m", "property": "Bader charges", "method": {"name": "r²SCAN, with Bader's analysis of the density", "program": "our DFT code", "known_error": "In our tests on over 100 crystals, our DFT code's and VASP's mean charges of an element differed by 0.01 e in the median, and by about 0.3 e at most, in perchlorates, where our DFT code's match a calculation with all the electrons."}, "notes": ["Sites are numbered by element in the order of the structure's list, and are given only where an element's atoms differ by 0.05 e or more.", "A Bader charge is not an oxidation state: in a salt it's usually smaller, and in an alloy it also counts how the atoms share the space.", "Our own script averages the atoms' charges, and gives any maximum of the density on a bond between two like atoms of a non-metal or metalloid to those atoms.", "Electrons between the atoms, as in an electride, count as an atom's unless the density has a maximum there.", "The values leave out spin–orbit coupling.", "The remaining notes are on the crystal's structure and ground state.", "r²SCAN puts the magnetic metals Cr, Fe and Co too low in energy beside many of their compounds, so one that has been made can seem unstable, most of all where that element is among its competing phases.", "r²SCAN can give a metal moments that are too large, or that the real one lacks, and can choose the wrong order."], "caution": "The crystal's structure or ground state is in some doubt; see the notes after the results.", "structure": {"cell": {"a": 7.868, "c": 3.831}, "sites": [["Zr", "3f", 0.3942, 0, 0], ["Zr", "3g", 0.7606, 0, 0.5], ["Cr", "1a", 0, 0, 0], ["Bi", "2d", "1/3", "2/3", 0.5]], "relaxed_in": "r²SCAN", "starting_structure": "a calculated one from the Open Quantum Materials Database"}, "values": {"mean_charges_e": {"Zr": 0.87, "Cr": -1.81, "Bi": -1.71}, "charges_of_unlike_sites_e": {"Zr1": 0.94, "Zr2": 0.81}, "mean_basin_volumes_Å3": {"Zr": 19.3, "Cr": 23.6, "Bi": 33.1}}, "ground_state": {"method": "r²SCAN", "program": "our DFT code", "energy_above_hull_meV_per_atom": 4, "magnetic_order": "ferromagnetic", "kind_of_order_is_decided_in_this_method": false}, "notes_on_the_results": {"notes": ["The remaining notes are on the crystal's structure and ground state.", "The magnetic order is undecided, since the lowest states are too close to rank with confidence."]}, "run_times": {"this_property": ["Our DFT code, r²SCAN single point with Bader charges (9 atoms, 624 k-points, spin-polarised): 38 s on 16 vCPUs (AMD EPYC)."]}}